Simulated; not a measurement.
{"formula": "Mn6O5F7", "space_group": "Amm2", "property": "electric field gradients and quadrupole couplings", "method": {"name": "r²SCAN+U (U = 1.7 eV on Mn)", "program": "dft", "known_error": "In our tests on 74 crystals, none a known magnet or with a U, 83 quadrupole couplings lay typically 10% from the measured ones, but small ones can be far off, and in four salts with nearly degenerate d orbitals Fe's Mössbauer splittings were mostly 1.6 to 3 times too large."}, "notes": ["The gradients are for atoms at rest. Vzz is the tensor's principal value of largest size. A coupling is the size of eQVzz/h, for the isotope's tabulated quadrupole moment Q (Stone, IAEA, INDC(NDS)-0833, 2021). A site's number counts its element's sites in the structure's order.", "The gradients are those of the magnetic state, whose order, uneven filling of the orbitals or slight distortion can give a site a gradient or an asymmetry that the structure's symmetry forbids. Where it makes a site's atoms differ, the largest is given. An NQR line leaves out the hyperfine field of that order, which would split it.", "The remaining notes are on the crystal's structure and ground state.", "r²SCAN+U can choose the wrong magnetic order, or give one to a crystal that really has none."], "caution": "The crystal's structure or ground state is in some doubt; see the notes after the results.", "structure": {"cell": {"a": 9.193, "b": 7.145, "c": 6.257}, "sites": [["Mn", "2a", 0, 0, 0], ["Mn", "2b", 0.5, 0, 0.471], ["Mn", "4c", 0.1762, 0, 0.4695], ["Mn", "4c", 0.3351, 0, 0.9705], ["O", "2a", 0, 0, 0.2923], ["O", "4c", 0.3355, 0, 0.6689], ["O", "4c", 0.3367, 0, 0.2715], ["F", "2a", 0, 0, 0.6831], ["F", "4e", 0.5, 0.1879, 0.97], ["F", "8f", 0.1644, 0.1894, 0.9776]], "relaxed_in": "r²SCAN+U (U = 1.7 eV on Mn)", "starting_structure": "a calculated one from the Materials Project"}, "values": {"sites": {"Mn1": {"Vzz_1e21_V_per_m2": 3.43, "asymmetry": 0.2, "Vzz_axis": "along c (along its bonds to F and O)", "isotope": "55Mn", "quadrupole_coupling_size_MHz": 27.4, "highest_NQR_line_MHz": 8.15}, "Mn2": {"Vzz_1e21_V_per_m2": -2.35, "asymmetry": 0.64, "Vzz_axis": "along a", "isotope": "55Mn", "quadrupole_coupling_size_MHz": 18.8, "highest_NQR_line_MHz": 5.26}, "Mn3": {"Vzz_1e21_V_per_m2": -3.94, "asymmetry": 0.65, "Vzz_axis": "at 20° to its shortest bond (to O)", "isotope": "55Mn", "quadrupole_coupling_size_MHz": 31.5, "highest_NQR_line_MHz": 8.82}, "Mn4": {"Vzz_1e21_V_per_m2": 0.77, "asymmetry": 0.23, "Vzz_axis": "at 78° to its shortest bond (to O)", "isotope": "55Mn", "quadrupole_coupling_size_MHz": 6.17, "highest_NQR_line_MHz": 1.83}, "O1": {"Vzz_1e21_V_per_m2": -10.5, "asymmetry": 0.34, "isotope": "17O", "quadrupole_coupling_size_MHz": 6.47, "highest_NQR_line_MHz": 1.9}, "O2": {"Vzz_1e21_V_per_m2": -9.57, "asymmetry": 0.42, "isotope": "17O", "quadrupole_coupling_size_MHz": 5.92, "highest_NQR_line_MHz": 1.72}, "O3": {"Vzz_1e21_V_per_m2": -9.93, "asymmetry": 0.36, "isotope": "17O", "quadrupole_coupling_size_MHz": 6.15, "highest_NQR_line_MHz": 1.8}, "F1": {"Vzz_1e21_V_per_m2": -8.6, "asymmetry": 0.35}, "F2": {"Vzz_1e21_V_per_m2": -8.69, "asymmetry": 0.27}, "F3": {"Vzz_1e21_V_per_m2": -7.79, "asymmetry": 0.42}}}, "ground_state": {"method": "r²SCAN+U", "program": "dft", "energy_above_hull_meV_per_atom": 38, "magnetic_order": "antiferromagnetic", "kind_of_order_is_decided_in_this_method": false}, "notes_on_the_results": {"notes": ["By Löwdin's projections, Mn1's d orbitals hold 5.00 electrons, and dxy + dx²−y² − (dxz + dyz)/2 − dz² is +0.32, with z along the axis of Vzz; Mn2's d orbitals hold 4.99 electrons, and dxy + dx²−y² − (dxz + dyz)/2 − dz² is +0.16, with z along the axis of Vzz; Mn3's d orbitals hold 5.02 electrons, and dxy + dx²−y² − (dxz + dyz)/2 − dz² is +0.16, with z along the axis of Vzz. These counts move charge from anions to cations, so they compare only between sites with like neighbours, and to about 0.03 electron. A positive imbalance makes Vzz more positive, but uneven p orbitals, which aren't counted, often outweigh it.", "At O1, O2, O3, F1, F2 and F3, a coarser mesh of k-points may change the gradient by up to a quarter, or by 0.04 × 10²¹ V/m² where it is small.", "The remaining notes are on the crystal's structure and ground state.", "The magnetic order is undecided, since the lowest states are too close to rank with confidence.", "The electrons with a U may settle in several states, and this is the lowest that a search found in this cell.", "The crystal comes out as a metal with its U, which suits insulators: a U favours moments, and an order of charges or orbitals that would open a gap can be missed."]}, "run_times": {"this_property": ["r²SCAN+U single point with electric field gradients, 2 runs (36 atoms, spin-polarised): 80 s (144 k-points) and 1.7 min (240 k-points) on 16 vCPUs (AMD EPYC).", "r²SCAN+U single point (36 atoms, 240 k-points, spin-polarised): 2.5 min on 16 vCPUs (AMD EPYC).", "Together these used 89 vCPU-minutes."]}}